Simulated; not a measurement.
{"formula": "Mg6AuGa", "space_group": "I4/mmm", "property": "Bader charges", "method": {"name": "r²SCAN, with Bader's analysis of the density", "program": "our DFT code", "known_error": "In our tests on over 100 crystals, our DFT code's and VASP's mean charges of an element differed by 0.01 e in the median, and by about 0.3 e at most, in perchlorates, where our DFT code's match a calculation with all the electrons."}, "notes": ["Sites are numbered by element in the order of the structure's list, and are given only where an element's atoms differ by 0.05 e or more.", "A Bader charge is not an oxidation state: in a salt it's usually smaller, and in an alloy it also counts how the atoms share the space.", "Our own script averages the atoms' charges, and gives any maximum of the density on a bond between two like atoms of a non-metal or metalloid to those atoms.", "Electrons between the atoms, as in an electride, count as an atom's unless the density has a maximum there.", "The values leave out spin–orbit coupling."], "values": {"mean_charges_e": {"Mg": 0.83, "Au": -3.04, "Ga": -1.94}, "charges_of_unlike_sites_e": {"Mg1": -0.14, "Mg2": 1.32}, "mean_basin_volumes_Å3": {"Mg": 13.7, "Au": 42.9, "Ga": 34.8}}, "structure": {"cell": {"a": 4.899, "c": 13.308}, "sites": [["Mg", "4e", 0, 0, 0.2468], ["Mg", "8g", 0, 0.5, 0.1123], ["Au", "2a", 0, 0, 0], ["Ga", "2b", 0, 0, 0.5]], "relaxed_in": "r²SCAN", "starting_structure": "a calculated one from the Alexandria database"}, "ground_state": {"method": "r²SCAN", "program": "our DFT code", "energy_above_hull_meV_per_atom": 98, "magnetic_order": "none"}, "run_times": {"this_property": ["Our DFT code, r²SCAN single point with Bader charges (8 atoms, 576 k-points): 28 s on 4 vCPUs (Intel Xeon)."]}}